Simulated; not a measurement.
{"formula": "CaAg4Al", "space_group": "Cmmm", "property": "orbital make-up of the electronic states", "method": {"name": "r²SCAN, with Löwdin's projections of the states", "program": "our DFT code", "known_error": "In our tests on 61 crystals, our DFT code and VASP agreed within 0.05 eV on a centre and 1 point on a share nine times in ten, but another choice of orbitals often changes a share by 10 to 60% of itself, and typically moves a centre by 0.1 eV, or by 0.3 for an early metal's d and 0.7 for a metal's p."}, "notes": ["Our DFT code projects the states on free atoms' orbitals, made orthogonal by Löwdin's method, and our own script averages over energy, so counts and shares are approximate.", "A shell's centre is the mean energy of the middle 80% of its filled states, over all its element's atoms, and its marks are the means around their 10% and 90% points. Its count includes its share of the bonds, so a formally empty shell has one too.", "Energies are from the Fermi level, and states are counted down to −12 eV, or −17 for Al 3p. A shell may have gaps between its marks, so its centre is a mean and needn't be a level. Weight in a distant band can pull a mark far out, and the centre too.", "Densities of states are of both spins, and are converged to about 5%, except beside narrow peaks and in dips. Those at the Fermi level are averaged over about 0.1 eV, so beside a steep edge they take in its tail.", "The empty d shell of Ca is projected on for the shares, and not for the counts.", "The d shell of Ca is wide enough to take in part of the neighbours' states, so its weight at the Fermi level can be too high."], "caution": "Some of these results are doubtful; see the notes after them.", "structure": {"cell": {"a": 5.691, "b": 9.227, "c": 4.582}, "sites": [["Ca", "2a", 0, 0, 0], ["Ag", "4f", 0.25, 0.25, 0.5], ["Ag", "4i", 0, 0.3443, 0], ["Al", "2c", 0.5, 0, 0.5]], "relaxed_in": "r²SCAN", "starting_structure": "a calculated one, made by putting other elements into a structure from the Materials Project or the Crystallography Open Database and relaxing it with the learned potential PET-OMat"}, "values": {"filled_shells": {"Ag 4d": {"electrons_per_atom": 9.8, "centre_eV": -5.17, "lower_mark_eV": -6.3, "upper_mark_eV": -4.0}, "Al 3p": {"electrons_per_atom": 2.9, "centre_eV": -2.76, "lower_mark_eV": -6.2, "upper_mark_eV": -0.3}}, "states_at_the_fermi_level_per_eV_per_atom": 0.42, "mean_states_per_eV_per_atom_in_ranges_from_the_fermi_level": {"−1.5 to 0 eV": 0.34, "−0.3 to 0 eV": 0.42, "0 to 0.3 eV": 0.4, "0 to 1.5 eV": 0.37}, "shares_at_the_fermi_level_percent": {"Al 3p": 30, "Ca 3d": 21, "Ag 4d": 9, "the rest": 41}, "states_at_the_fermi_level_per_eV_per_atom_of_its_element": {"Ca 3d": 0.51, "Ag 4d": 0.053, "Al 3p": 0.75}}, "ground_state": {"method": "r²SCAN", "program": "our DFT code", "energy_above_hull_meV_per_atom": 0, "magnetic_order": "none"}, "notes_on_the_results": {"notes": ["Within 1.5 eV of the Fermi level the density of states, per eV and atom and averaged over about 0.1 eV, is highest (0.50) at +0.35 eV. Within 1.5 eV of the Fermi level it is lowest (0.27) at −1.20 eV.", "The rest of the states lies in shells that aren't named, such as most elements' outer s, or in no orbital, as between the atoms. At the Fermi level it is so large that the named shells are a poor description. Most metals' empty p shells aren't projected on, so their neighbours' counts and shares take in part of that weight."]}, "run_times": {"this_property": ["Our DFT code, r²SCAN single point with density of states, 2 runs (6 atoms, 8×8×8 k-mesh, 14×14×14 k-mesh for the density of states): 18 s each on 16 vCPUs (AMD EPYC).", "Of these, the runs added for the analysis of the shells (methods run: r²SCAN) used 4.8 vCPU-minutes.", "Of these, the runs added for the analysis of the Fermi level (methods run: r²SCAN) used 4.8 vCPU-minutes.", "A calculation may also rest on runs that weren't added for it."]}}